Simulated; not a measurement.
{"formula": "Sr2Ag(AsO4)2", "space_group": "C2/m", "property": "surface energy and band edges", "of": {"face": "(0 1 0)", "termination": "half a plane of O, with Sr2AgAs2O4 at 1.34 Å beneath it as cut"}, "method": {"name": "r²SCAN on a slab, with HSE06 for the band edges that are marked so", "program": "dft", "known_error": "Magnets with a gap are untested, and on ten faces of other crystals ionisation energies were on average 0.8 eV too low in r²SCAN and 0.4 eV off in HSE06, and up to 1.7 and 1.1 too low."}, "notes": ["The slab was started in the crystal's magnetic order, and no other was tried at the face.", "The band edges are the crystal's own, and leave out the face's states in the gap.", "The moments are sizes, for each element's outermost atoms, however deep those lie. Each is within a sphere whose radius is about 0.4 of its atom's shortest bond, so a change in that bond at the face changes the value by that alone.", "The cut leaves half of one plane on each side, and a face that ends in a whole plane can have very different values.", "The cut breaks 10.4 Sr–O (2.68 to 2.93 Å) and 5.2 Ag–O (2.13 Å) bonds per nm², for the two new faces together.", "The slab's atoms weren't shaken in DFT, so any distortion that orders the orbitals at the face may have been missed. In our tests with a U on six faces whose ions have a choice of orbitals, shaking lowered two surface energies, by 12 and 23%.", "The slab is bare and stoichiometric. A learned potential (PET-OMat) chose its cut and starting positions, from which r²SCAN relaxed it, with its middle held. A reconstruction may have been missed.", "The remaining notes are on the crystal's structure and ground state.", "r²SCAN can choose the wrong magnetic order, or give one to a crystal that really has none."], "caution": "Some of these results are doubtful; see the notes after them.", "structure": {"cell": {"a": 12.043, "b": 5.409, "c": 6.699, "beta": 108.06}, "sites": [["Ag", "2a", 0, 0, 0], ["Sr", "4i", 0.3319, 0, 0.2792], ["As", "4i", 0.3494, 0, 0.7798], ["O", "4i", 0.216, 0, 0.6024], ["O", "4i", 0.4536, 0, 0.6644], ["O", "8j", 0.142, 0.2522, 0.0565]], "relaxed_in": "r²SCAN", "starting_structure": "a calculated one, made by putting other elements into a structure from the Materials Project or the Crystallography Open Database and relaxing it with the learned potential PET-OMat", "slab": {"atoms": 156, "thickness_A": 16.2, "surface_cell": {"a": 11.83, "b": 13.4, "gamma": 104.5}}}, "values": {"surface_energy_J_per_m2": 0.63, "ionisation_energy_eV": 6.82, "electron_affinity_eV": 6.0, "ionisation_energy_hse06_eV": 7.89, "electron_affinity_hse06_eV": 5.67, "gap_at_face_eV": 0.51, "empty_surface_states_below_conduction_bottom_eV": 0.3, "tensile_surface_stress_averaged_over_directions_N_per_m": 0.8, "outer_atoms_move_out_from_slab_middle_A": {"O": -0.23}, "moment_within_spheres_of_topmost_atoms_μB": {"Ag": 0.0}, "their_moment_within_spheres_in_the_crystal_μB": {"Ag": 0.45}}, "ground_state": {"method": "r²SCAN", "program": "dft", "energy_above_hull_meV_per_atom": 21, "magnetic_order": "antiferromagnetic"}, "notes_on_the_results": {"notes": ["Relaxing moves Ag atoms by up to 1.8 Å, so the values are of a face that has rearranged, and may no longer end as it was cut.", "The remaining notes are on the crystal's structure and ground state.", "Without a U, the gap in r²SCAN of a compound with moments on an open d shell can be several times too narrow."]}, "run_times": {"this_property": ["The learned potential PET-OMat, first guess at the structure, which DFT may not use (26 atoms): 9 s on 4 vCPUs (AMD EPYC).", "The learned potential PET-OMat, screening and relaxations of candidate slabs, 6 runs: from 7 s (at most 96 atoms) to 5.9 min (at most 200 atoms, 1 face) on 16 vCPUs, summing to 21 min.", "r²SCAN relaxation in a fixed cell, 8 runs (spin-polarised, cell with vacuum): from 2.1 min (52 atoms, 12 k-points, 6 steps) to 6.2 min (156 atoms, 6 k-points, 5 steps) on 16 vCPUs, summing to 34 min.", "r²SCAN single point, 13 runs: from 17 s (26 atoms, 117 k-points) to 5.5 min (156 atoms, 9 k-points, spin-polarised, cell with vacuum) on 16 vCPUs, summing to 22 min.", "r²SCAN single point with band energies, 5 runs (spin-polarised): from 9 s (26 atoms, 18 k-points, bands at 1 k-point) to 11 min (156 atoms, 9 k-points, bands at 14 k-points, cell with vacuum) on 16 vCPUs (AMD EPYC), summing to 23 min.", "HSE06 single point with band energies (26 atoms, 18 k-points, bands at 4 k-points, spin-polarised): 62 s on 16 vCPUs (AMD EPYC).", "HSE06 single point, 3 runs (cell with vacuum): from 4.4 min (52 atoms, 6 k-points, spin-polarised) to 12 min (104 atoms, 4 k-points, spin-polarised) on 16 vCPUs (AMD EPYC), summing to 25 min.", "Together these used 34 vCPU-hours.", "These runs were for 3 cuts of its faces together."]}}